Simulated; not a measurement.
{"formula": "CrO2", "space_group": "P4_2/mnm", "property": "magnetocrystalline anisotropy and orbital moments", "method": {"name": "r²SCAN with spin–orbit coupling, by second variation with a local stand-in for r²SCAN's exchange–correlation kernel in the spins' response", "program": "dft", "known_error": "On 20 ferromagnetic metals in our tests, given their measured structures and orders, it had the measured easy direction for 15 and the anisotropy constant within a factor of two for 10, but another order can reverse its sign."}, "notes": ["The finest k-mesh has 5,488 points, with 44 empty bands and a smearing of 0.1 eV.", "The remaining notes are on the crystal's structure and ground state.", "r²SCAN+U can choose the wrong magnetic order, or give one to a crystal that really has none."], "caution": "The crystal's structure or ground state is in some doubt; see the notes after the results.", "values": {"anisotropy_constant_MJ_per_m3": null}, "structure": {"cell": {"a": 4.41, "c": 2.925}, "sites": [["Cr", "2a", 0, 0, 0], ["O", "4f", 0.3025, 0.3025, 0]], "relaxed_in": "r²SCAN+U (U = 1 eV on Cr)", "starting_structure": "a measured one from the Crystallography Open Database"}, "measured": ["The measured direction of the moments is along c, at 7 K, from magnetic hysteresis loops, on a bulk-like film of 1,000 nm (Miao et al., Physical Review B, 2005).", "The measured magnetocrystalline anisotropy constant is 0.045 MJ/m³, at 7 K, on a single crystal (quoted by Miao et al., Physical Review B, 2005).", "A measured direction is that of the real order, which may not be the calculated one, and can change with temperature."], "ground_state": {"method": "r²SCAN+U", "program": "dft", "energy_above_hull_meV_per_atom": 0, "magnetic_order": "ferromagnetic"}, "notes_on_the_results": {"notes": ["None of the figures below is given as a value, since it is an oxide or a halide that comes out as a metal, which is often false and then spoils the anisotropy.", "Spin–orbit coupling is added to the collinear state by second variation. In r²SCAN the spin moments within atomic spheres are Cr 1.84, O −0.12 μB. This calculation leaves out the U, so its moments and gap differ from the ground state's. The net spin moment gives μ₀M = 0.82 T.", "The easy axis comes out as c. Spins at right angles to it, along a, cost 0.0370 meV per magnetic atom more, so K = 0.209 MJ/m³, to within about 0.001 from the k-points and their smearing.", "Orbital moments within atomic spheres, in second variation, with the spins along c and then along a, and positive where parallel to the atom's spin: Cr −0.028 and −0.027 μB.", "The remaining notes are on the crystal's structure and ground state.", "The crystal comes out as a metal with its U, which suits insulators: a U favours moments, and an order of charges or orbitals that would open a gap can be missed."]}, "run_times": {"this_property": ["r²SCAN single point with force-theorem magnetic anisotropy (6 atoms, 686 k-points, spin-polarised): 18 s on 4 vCPUs (Intel Xeon).", "r²SCAN single point with force-theorem magnetic anisotropy (6 atoms, 686 k-points, 5,488-point k-mesh for the non-self-consistent bands, spin-polarised): 18 s on 16 vCPUs (Intel Xeon).", "pymatgen, Ewald sums of magnetic dipoles: 1 s on 4 vCPUs (AMD EPYC).", "Together these used 6.1 vCPU-minutes."]}}